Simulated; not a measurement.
{"what": "The passage of one Hf atom through monolayer 1H-WS₂ with one W vacancy.", "series": ["Metals through monolayer 1H-WS₂ with one W vacancy (the metal changes)", "Hf through openings in monolayer 1H-WS₂ (the opening changes)", "Hf through sheets with one metal vacancy (the sheet changes)"], "method": "Plane-wave PAW DFT in our DFT code, with a smooth cutoff about 330 eV, Gaussian smearing of 0.01 eV, a dipole correction and a search for lower electronic states at each minimum and top. Structures, and every value that names no other method, are from r²SCAN+rVV10 on Γ alone, at its own lattice constant. The values of HSE06+rVV10, rev-vdW-DF2, RPBE are single points at those structures, and not their own minima or saddles. HSE06's rVV10 has our DFT code's own fitted damping. RPBE has no dispersion. Each value under energies includes the change that r²SCAN+rVV10 gave on a Γ-centred 3×3 k-mesh. The periodic cell is neutral, with one guest, and the sheet free-standing, with no substrate, metal film or field. Energies are static, with no zero-point or thermal terms, and with collinear spin and no spin–orbit coupling.", "search": "The learned potential PET-MAD-S 1.6 proposed the structures: it dropped the atom on up to ten spots of each face (or of one, where they're alike) and put it at 16 random places in the sheet, all within 2.4 Å of the defect's middle. The minima and tops given here were then relaxed in r²SCAN+rVV10, with every atom free and the cell fixed, the tops by a climbing elastic band. The atom was also dropped into the widest channel in r²SCAN+rVV10 itself. The path is the lowest over all those hops, which may be joined through copies by symmetry. Hops that looked far lower than the highest weren't climbed. No path was tried on which the atom stays behind in place of one of the sheet's, so a lower route may exist.", "lab_check": "The barriers are unchecked, as we found no measured one for a metal's passage through a known opening. Against related measurements, mostly on supported sheets or bulk crystals, r²SCAN+rVV10 missed two of our marks. Taking a top under the free atom's energy plus 0.3 eV as passable, it gave 4 of 5 reported outcomes (3 of them inferred with DFT's help), but not the only one that was blocked, Au at bilayer silica. For K on graphene it gave a binding 46% (0.46 eV) stronger, and a height just over 7% lower, than those on graphite, against marks of 25% and 7%. It met our marks on 6 bond lengths in graphene's holes (1.2% off on average; 4 are EXAFS fits of N-doped carbon powders) and on adatoms' sites and magnetism (5 of 6 right, but not Co's site).", "known_errors": "The search can miss a lower path or minimum. A second one, with other random starts and twice the effort, moved 5 of 58 random cases' barriers by over 0.1 eV: one down by 0.4 eV (53%), and four up by 8 to 14%. Another learned potential led DFT to a barrier over 0.1 eV lower in 2 of 27 (by 4 to 5%), and to such a deeper minimum in 1 of 28 (by 7% of its binding). Cells about twice as large moved 10 barriers by 0.05 eV on average (1.5% of their mean, but 45% of the smallest), and their binding energies by up to 7%, though the cases that depend most on the k-mesh weren't among them. In 4 cases VASP, on the same structures, differed by up to 0.02 eV in the barrier (at most 8%) and up to 0.13 eV in the binding energy (29% of that one).", "definitions": "A minimum counts if the guest has pulled none of the sheet's atoms from its place and lies within 3.2 Å of the defect's axis, or else only where no other was found. A landing is the lowest such one that an atom dropped from that side relaxed into, which can lie within the sheet, or at which the proposed paths stopped at over 2.1 Å from the middle on that side, if the way from there has the same top. A barrier is the path's top over that landing, so it leaves out the energy to get away again afterwards. The binding energy is the free atom's and the empty sheet's, less that of the deepest minimum that counts, which needn't lie on the path. A height is over the sheet's middle plane, as that lies about the atom. The solid metal is hcp Hf.", "empty_sheet": {"cell": "W26S54", "unstrained_lattice_constant_A": 3.17, "faces_are_alike": true, "widest_straight_channel_radius_to_the_nuclei_A": 1.91, "cell_moment_muB": {"r²SCAN+rVV10": 0.0, "HSE06+rVV10": 0.0, "rev-vdW-DF2": 0.0, "RPBE": 0.0}, "highest_filled_and_lowest_empty_level_from_the_upper_vacuum_eV": {"r²SCAN+rVV10": [-5.85, -5.22], "HSE06+rVV10": [-6.18, -5.13]}, "about": "This is the lowest form that was found from starts near the plain cut. One whose atoms have hopped to other sites could be lower.", "largest_move_as_the_opening_relaxed_A": 0.09}, "free_atom_moment_muB": {"r²SCAN+rVV10": 2.0, "HSE06+rVV10": 2.0, "rev-vdW-DF2": 2.0, "RPBE": 2.0}, "outcome": "From above the atom relaxes as far as it does from below, so no barrier was found on the way in. What holds it back is the depth of its minimum. In r²SCAN+rVV10 the opening holds the atom 12.0 eV more tightly than the perfect sheet does, so getting away costs more than passing.", "energies": {"barrier_from_above_eV": {"r²SCAN+rVV10": 0.0}, "binding_energy_eV": {"r²SCAN+rVV10": 14.15, "HSE06+rVV10": 14.81, "rev-vdW-DF2": 13.38, "RPBE": 12.39}, "deepest_minimum_over_the_solid_metal_eV": {"r²SCAN+rVV10": -7.46}, "deepest_minimum_over_an_adatom_on_the_perfect_sheet_eV": {"r²SCAN+rVV10": -11.98, "HSE06+rVV10": -12.82, "rev-vdW-DF2": -11.36, "RPBE": -11.05}}, "agreement": {"binding_energy": "The 4 functionals span 2.42 eV (17% of r²SCAN+rVV10's value), and agree on the sign."}, "landing_from_above": {"height_A": 0.0, "nearest_neighbours_A": {"S": [2.49, 2.49, 2.49, 2.49, 2.51, 2.51], "W": [3.2, 3.2, 3.24, 3.24, 3.26, 3.26]}, "guest_hirshfeld_moment_muB": 0.0, "guest_bader_charge_e": 1.97, "largest_move_of_a_sheet_atom_A": 0.07, "cell_moment_muB": {"r²SCAN+rVV10": 0.0, "HSE06+rVV10": 0.0, "rev-vdW-DF2": 0.0, "RPBE": 0.0}, "highest_filled_and_lowest_empty_level_from_the_upper_vacuum_eV": {"r²SCAN+rVV10": [-5.82, -5.57], "HSE06+rVV10": [-6.06, -5.5]}}, "structures": {"about": "Cartesian positions in Å, from r²SCAN+rVV10, of the guest and of 24 of the sheet's atoms about its way.", "cell": [[14.265, 8.236, 0.0], [-14.265, 8.236, 0.0], [0.0, 0.0, 17.0]], "empty": ["W 3.18 -0.07 0.00", "S 4.80 -0.94 1.56", "S 4.80 -0.94 -1.56", "S -3.12 1.80 1.54", "S -3.12 1.80 -1.54", "S 1.66 -0.96 1.56", "S 1.66 -0.96 -1.56", "W -1.53 2.79 0.00", "S 0.00 1.92 1.56", "S 0.00 1.91 -1.56", "W 1.53 2.79 0.00", "S 3.12 1.80 1.54", "S 3.12 1.80 -1.54", "W -1.65 -2.72 0.00", "S 0.00 -3.61 1.54", "S 0.00 -3.61 -1.54", "W 1.65 -2.72 0.00", "S 3.21 -3.69 1.56", "S 3.21 -3.69 -1.56", "S -3.21 -3.69 1.56", "S -3.21 -3.69 -1.56", "W -3.18 -0.07 0.00", "S -1.66 -0.96 1.56", "S -1.66 -0.96 -1.56"], "landing_from_above": ["Hf 0.00 -0.02 0.00", "W 3.24 -0.03 0.00", "S 4.81 -0.94 1.57", "S 4.81 -0.94 -1.57", "S -3.16 1.83 1.55", "S -3.16 1.83 -1.55", "S 1.69 -0.97 1.58", "S 1.68 -0.97 -1.57", "W -1.59 2.82 0.00", "S 0.00 1.94 1.57", "S 0.00 1.94 -1.56", "W 1.59 2.82 0.00", "S 3.16 1.83 1.55", "S 3.16 1.83 -1.55", "W -1.61 -2.79 0.00", "S 0.00 -3.67 1.56", "S 0.00 -3.67 -1.56", "W 1.61 -2.79 0.00", "S 3.20 -3.69 1.56", "S 3.20 -3.69 -1.56", "S -3.20 -3.69 1.56", "S -3.20 -3.69 -1.56", "W -3.24 -0.03 0.00", "S -1.69 -0.97 1.58", "S -1.68 -0.97 -1.57"]}, "run_times": ["relaxation with r²SCAN+rVV10 in our DFT code (3 atoms): 5 s on 8 vCPUs (AMD EPYC).", "starting structures, relaxed by the learned potential PET-MAD-S 1.6 (80 atoms): 46 s on 4 vCPUs (AMD EPYC).", "r²SCAN+rVV10 relaxations in our DFT code, with searches for lower electronic states, 25 runs (80 to 81 atoms): 65 to 925 s each on 16 vCPUs (AMD EPYC).", "a search for resting places and paths, by the learned potential PET-MAD-S 1.6 (81 atoms): 107 s on 8 vCPUs (Intel Xeon).", "single points in our DFT code, with searches for lower electronic states, by r²SCAN+rVV10, rev-vdW-DF2, RPBE, 3 runs (1 to 81 atoms): 61 to 749 s each on 16 vCPUs (AMD EPYC).", "HSE06+rVV10 single point in our DFT code, started from r²SCAN+rVV10's, with searches for lower electronic states, 3 runs (1 to 81 atoms): 17 to 39 s each on one H200.", "r²SCAN+rVV10 relaxation of the solid metal in our DFT code (2 atoms): 21 s on 8 vCPUs (AMD EPYC)."]}